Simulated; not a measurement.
{"material": "amorphous Ta₀.₅Y₀.₅O₁.₂₂N₀.₅₂ on GaN", "family": "amorphous insulators on GaN and silicon carbide", "design": {"channel": "GaN", "host": "Ta", "guest": "Y", "share": 0.5, "nitrogen": 0.3}, "what": "one cell of amorphous Ta₀.₅Y₀.₅O₁.₂₂N₀.₅₂", "formula": "Ta19Y19N20O46", "method": "Quenched from the melt with the learned potential PET-MAD, which also gave the vibrations, and relaxed with its cell in r²SCAN (our DFT code). The gap with vibrations is from one snapshot, so its difference from the gap at rest is noisy. A gap is at Γ. It passes over one filled level for every 20 anions, and up to as many empty ones that are spread over fewer than ten atoms. The optical permittivity is from r²SCAN in VASP.", "check_against_measurements": {"summary": "Barriers for holes were compared with 18 photoemission values from three groups, mostly of simple oxides on GaN. A change of insulator within one group's values was 0.63 eV off, against 1.03 eV for predicting no change, but among the metal oxides alone it was hardly better than predicting no change. Barriers for electrons failed the same check (1.6 eV off, no better than no change), and oxynitrides, the interface's own dipole and the other properties are unchecked.", "properties": {"barrier for holes": {"bar": "missed, with an error in a change of 0.63 eV, where 0.5 was allowed and predicting no change gives 1.03", "least_change_taken_as_resolved": "0.65 eV"}}, "failed": {"barrier for electrons": "an error in a change of 1.63 eV, against a bar of 0.50 and 1.60 for predicting no change"}}, "known_limit": "Against 12 measured cases on GaN and SiC, ten of this method's conduction edges were within about 0.8 eV, as often high as low. MgO's was about 3 eV too low, and that of an oxide of Al and Ti 1.5 eV too high. So a change in the barrier for electrons between insulators was no better than predicting none.", "caveats": ["By our own rule, a cell is partly crystallised if its cations' strongest Bragg peak is over half a perfect crystal's. Glassy ones have 0.15 to 0.4 of it, and some lie between.", "The hybrid's gaps of these glasses can miss those of real films by about 2 eV either way. Silica's is 9.9 eV against a measured 8.9 (Afanas'ev and Stesmans, 2000), and MgO's barriers on GaN are 2.3 eV for holes and 0.1 for electrons, against a measured 1.2 and 2.8 (Supardan and colleagues, 2019)."], "quench_ps": 14.4, "partly_crystallised": false, "density_g_cm3": 6.657, "optical_permittivity_zz": 4.91, "gap_ev": {"r2scan": 3.146, "hse06": 3.852, "dielectric_dependent_pbe0": 4.243, "dielectric_dependent_pbe0_with_vibrations": 4.251}, "cations": {"Ta": {"anions_around": 5.526, "median_bond_angstrom": 2.002}, "Y": {"anions_around": 6.526, "median_bond_angstrom": 2.35}}, "largest_force_left_ev_angstrom": 0.066, "structure_from_learned_potential": {"lattice_angstrom": [[11.53, 0.0, 0.0], [0.0, 11.53, 0.0], [0.0, 0.0, 11.53]], "sites_fractional": [["N", 0.2796, 0.9935, 0.8436], ["O", 0.5649, 0.8019, 0.8583], ["Ta", 0.4801, 0.2985, 0.639], ["O", 0.5491, 0.8617, 0.5179], ["Ta", 0.0848, 0.6907, 0.4199], ["Y", 0.3533, 0.037, 0.6431], ["O", 0.9779, 0.7146, 0.55], ["N", 0.4342, 0.8058, 0.3142], ["Y", 0.6535, 0.8195, 0.0289], ["O", 0.7991, 0.1509, 0.1193], ["O", 0.526, 0.0215, 0.3605], ["O", 0.205, 0.3553, 0.1528], ["Y", 0.0834, 0.5078, 0.1758], ["O", 0.3497, 0.3878, 0.5884], ["O", 0.0737, 0.7404, 0.7786], ["Ta", 0.3237, 0.4159, 0.7923], ["Ta", 0.3408, 0.7042, 0.208], ["N", 0.6036, 0.9132, 0.1874], ["Y", 0.7743, 0.3061, 0.2928], ["O", 0.2872, 0.8705, 0.1645], ["Y", 0.6179, 0.3768, 0.891], ["O", 0.001, 0.993, 0.1466], ["Ta", 0.5945, 0.8083, 0.6866], ["Ta", 0.1038, 0.6201, 0.6584], ["O", 0.4489, 0.951, 0.0239], ["Y", 0.6572, 0.0459, 0.523], ["O", 0.2196, 0.5513, 0.7552], ["O", 0.3847, 0.3109, 0.3371], ["Y", 0.6176, 0.5626, 0.4849], ["O", 0.6955, 0.7091, 0.3846], ["N", 0.9329, 0.0488, 0.88], ["Y", 0.086, 0.9216, 0.8151], ["O", 0.8816, 0.4443, 0.184], ["Ta", 0.8775, 0.0276, 0.0372], ["O", 0.1749, 0.1016, 0.2828], ["N", 0.0445, 0.2121, 0.0908], ["Y", 0.1112, 0.0111, 0.45], ["Ta", 0.4387, 0.9455, 0.2106], ["O", 0.5162, 0.2148, 0.9725], ["N", 0.4802, 0.4436, 0.7834], ["O", 0.6099, 0.3935, 0.5753], ["Ta", 0.9363, 0.4182, 0.8408], ["Ta", 0.4006, 0.8746, 0.8724], ["N", 0.843, 0.3963, 0.4893], ["Ta", 0.8322, 0.5471, 0.071], ["O", 0.0613, 0.2919, 0.8411], ["N", 0.5522, 0.4394, 0.0667], ["Ta", 0.6274, 0.8543, 0.3536], ["N", 0.7578, 0.9323, 0.4091], ["O", 0.438, 0.5992, 0.4864], ["N", 0.294, 0.4036, 0.9509], ["N", 0.9649, 0.2433, 0.3478], ["Y", 0.9787, 0.1667, 0.7135], ["Y", 0.3659, 0.7775, 0.4983], ["O", 0.6222, 0.2424, 0.738], ["O", 0.4752, 0.698, 0.1087], ["N", 0.4755, 0.1631, 0.544], ["O", 0.9775, 0.5372, 0.7442], ["O", 0.9607, 0.6436, 0.0536], ["Y", 0.398, 0.3192, 0.123], ["N", 0.2698, 0.1743, 0.0064], ["O", 0.3982, 0.5389, 0.2404], ["N", 0.3515, 0.2339, 0.757], ["Y", 0.18, 0.0163, 0.0857], ["Ta", 0.0964, 0.2392, 0.2459], ["N", 0.8, 0.4657, 0.9336], ["O", 0.3161, 0.7477, 0.9091], ["O", 0.5008, 0.0347, 0.8025], ["O", 0.0567, 0.4578, 0.9849], ["O", 0.2424, 0.6634, 0.3551], ["Y", 0.6157, 0.1095, 0.1032], ["N", 0.6763, 0.6811, 0.6329], ["Ta", 0.3858, 0.1396, 0.8883], ["Ta", 0.5016, 0.195, 0.3528], ["O", 0.1031, 0.8489, 0.9976], ["Ta", 0.7541, 0.3028, 0.5932], ["N", 0.8458, 0.3287, 0.7381], ["Ta", 0.0101, 0.3691, 0.4676], ["O", 0.1976, 0.6529, 0.1259], ["O", 0.0007, 0.6397, 0.291], ["O", 0.4126, 0.8468, 0.6943], ["Y", 0.81, 0.7909, 0.5385], ["O", 0.1944, 0.7296, 0.5698], ["O", 0.7065, 0.0036, 0.9697], ["Y", 0.1522, 0.659, 0.9362], ["O", 0.643, 0.4837, 0.3007], ["O", 0.2792, 0.9606, 0.4932], ["O", 0.0782, 0.0194, 0.6428], ["N", 0.0971, 0.5259, 0.5128], ["Y", 0.308, 0.473, 0.423], ["O", 0.8404, 0.8616, 0.0692], ["N", 0.5947, 0.2492, 0.2326], ["Ta", 0.1499, 0.2983, 0.9904], ["O", 0.4149, 0.1132, 0.2037], ["O", 0.067, 0.2686, 0.5756], ["Ta", 0.5597, 0.5513, 0.1757], ["O", 0.1266, 0.3963, 0.3374], ["O", 0.0668, 0.848, 0.363], ["N", 0.7151, 0.9193, 0.6749], ["Y", 0.9998, 0.8049, 0.1591], ["O", 0.7023, 0.6415, 0.11], ["O", 0.8048, 0.1404, 0.6191], ["Y", 0.7027, 0.0682, 0.7959], ["O", 0.6771, 0.2198, 0.4419]]}, "structure_after_r2scan": {"lattice_angstrom": [[11.242, 0.025, -0.145], [0.025, 11.721, 0.082], [-0.145, 0.082, 11.631]], "sites_fractional": [["N", 0.2789, 0.9984, 0.8405], ["O", 0.565, 0.802, 0.8605], ["Ta", 0.4683, 0.2891, 0.6335], ["O", 0.5548, 0.8603, 0.5192], ["Ta", 0.0848, 0.6863, 0.4173], ["Y", 0.3256, 0.0347, 0.6405], ["O", 0.9845, 0.7264, 0.5482], ["N", 0.4412, 0.8034, 0.3142], ["Y", 0.6501, 0.8185, 0.0342], ["O", 0.8043, 0.1435, 0.0991], ["O", 0.5226, 0.0171, 0.3616], ["O", 0.2094, 0.3558, 0.1533], ["Y", 0.0867, 0.508, 0.1743], ["O", 0.3419, 0.3902, 0.5853], ["O", 0.0693, 0.7438, 0.7712], ["Ta", 0.3227, 0.4159, 0.7913], ["Ta", 0.3411, 0.7057, 0.2097], ["N", 0.6132, 0.9134, 0.1937], ["Y", 0.7652, 0.3214, 0.3015], ["O", 0.2845, 0.8693, 0.1667], ["Y", 0.6191, 0.3732, 0.8889], ["O", 0.0029, 0.9873, 0.1439], ["Ta", 0.5938, 0.8112, 0.6926], ["Ta", 0.1015, 0.6245, 0.6586], ["O", 0.4532, 0.942, 0.0276], ["Y", 0.6528, 0.0445, 0.5276], ["O", 0.2155, 0.5531, 0.7615], ["O", 0.3848, 0.3078, 0.3326], ["Y", 0.6301, 0.5617, 0.4939], ["O", 0.7063, 0.7124, 0.3952], ["N", 0.9309, 0.0467, 0.8724], ["Y", 0.0866, 0.9221, 0.8185], ["O", 0.8823, 0.4449, 0.1815], ["Ta", 0.8779, 0.0181, 0.0287], ["O", 0.1708, 0.1036, 0.2943], ["N", 0.0504, 0.2119, 0.1006], ["Y", 0.1033, 0.0, 0.442], ["Ta", 0.4428, 0.9418, 0.2121], ["O", 0.5177, 0.2148, 0.9725], ["N", 0.4801, 0.4466, 0.7815], ["O", 0.6003, 0.3898, 0.5742], ["Ta", 0.9355, 0.4201, 0.8402], ["Ta", 0.4011, 0.8791, 0.8725], ["N", 0.8337, 0.3978, 0.4918], ["Ta", 0.8307, 0.5463, 0.0677], ["O", 0.0588, 0.292, 0.845], ["N", 0.5631, 0.4408, 0.0689], ["Ta", 0.6361, 0.8553, 0.359], ["N", 0.7646, 0.9365, 0.4205], ["O", 0.4476, 0.5986, 0.4819], ["N", 0.3003, 0.3935, 0.9494], ["N", 0.9629, 0.2574, 0.346], ["Y", 0.9857, 0.1708, 0.7124], ["Y", 0.3727, 0.7761, 0.4971], ["O", 0.6155, 0.2373, 0.7327], ["O", 0.4755, 0.6976, 0.11], ["N", 0.4594, 0.159, 0.5394], ["O", 0.9731, 0.538, 0.7428], ["O", 0.9613, 0.6409, 0.0502], ["Y", 0.4068, 0.3182, 0.1196], ["N", 0.2668, 0.17, 0.9995], ["O", 0.3981, 0.5399, 0.2372], ["N", 0.3463, 0.236, 0.7524], ["Y", 0.1836, 0.0282, 0.1013], ["Ta", 0.1009, 0.246, 0.2539], ["N", 0.799, 0.467, 0.931], ["O", 0.311, 0.755, 0.9027], ["O", 0.5014, 0.0362, 0.8107], ["O", 0.0564, 0.4565, 0.9839], ["O", 0.2447, 0.6617, 0.3525], ["Y", 0.619, 0.1045, 0.1009], ["N", 0.6768, 0.6857, 0.642], ["Ta", 0.3847, 0.1413, 0.8821], ["Ta", 0.4993, 0.1886, 0.3502], ["O", 0.0998, 0.8481, 0.9909], ["Ta", 0.7481, 0.3016, 0.5976], ["N", 0.8388, 0.329, 0.7411], ["Ta", 0.0068, 0.3779, 0.4687], ["O", 0.1951, 0.6577, 0.1229], ["O", 0.0017, 0.6363, 0.2869], ["O", 0.4111, 0.8549, 0.6932], ["Y", 0.8119, 0.7952, 0.5514], ["O", 0.2054, 0.715, 0.5677], ["O", 0.7044, 0.996, 0.9677], ["Y", 0.1478, 0.6628, 0.9329], ["O", 0.6445, 0.4866, 0.3065], ["O", 0.2746, 0.948, 0.4872], ["O", 0.1017, 0.0318, 0.6404], ["N", 0.0819, 0.5317, 0.5114], ["Y", 0.3174, 0.4733, 0.4178], ["O", 0.8426, 0.8545, 0.0653], ["N", 0.5943, 0.2404, 0.23], ["Ta", 0.1513, 0.2969, 0.9942], ["O", 0.4063, 0.1059, 0.2003], ["O", 0.0643, 0.2834, 0.5816], ["Ta", 0.5623, 0.5516, 0.1757], ["O", 0.131, 0.4022, 0.3404], ["O", 0.0648, 0.8413, 0.3561], ["N", 0.716, 0.9219, 0.6814], ["Y", 0.009, 0.8001, 0.1546], ["O", 0.7038, 0.6426, 0.1138], ["O", 0.8065, 0.1425, 0.6198], ["Y", 0.7078, 0.0694, 0.7979], ["O", 0.6648, 0.2179, 0.4429]]}, "run_times": ["r²SCAN and HSE06 on the channel's crystal in our DFT code (4 atoms): 11 s on 16 vCPUs (Intel Xeon).", "melt, quench and vibrations of the glass with PET-MAD, 6 runs (104 atoms): 2,292 to 4,140 s each on 4 vCPUs (AMD EPYC).", "r²SCAN relaxation of the glass in our DFT code, 6 runs (104 atoms): 187 to 1,964 s each on 16 vCPUs (AMD EPYC, Intel Xeon).", "levels of the glass in our DFT code, once with HSE06 and twice with dielectric-dependent PBE0, 6 runs (104 atoms): 296 to 959 s each on 16 vCPUs (AMD EPYC, Intel Xeon).", "melt and quench of the insulator on the channel with PET-MAD, 10 runs (280 atoms): 1,404 to 2,167 s each on 16 vCPUs (AMD EPYC).", "r²SCAN relaxation of the stack in our DFT code, 10 runs (370 atoms): 346 to 1,649 s each on 16 vCPUs (AMD EPYC, Intel Xeon)."]}